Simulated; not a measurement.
{"formula": "Bi2TeO6", "space_group": "P2_1/c", "property": "point defect", "of": {"defect": "interstitial O"}, "method": {"name": "HSE06 supercell at one k-point, with the atoms held where r²SCAN left them after a search in PBEsol, and corrected for its size", "program": "VASP 6.6.1, with our DFT code for the band gap and the permittivities, and pydefect 0.10.1 for the correction"}, "notes": ["Charges from +2 to −2 were calculated, in a supercell of 72 atoms whose images lie 10.9 Å apart. There, at one mean-value k-point, away from Γ, VASP relaxed 18 defect structures with PBEsol, and then, with r²SCAN, the best at each charge that the defect held. A relaxation stops, often at its first step in the second functional, once it is predicted to gain under 4 meV more in the first or 8 meV in the second, and that gain is counted. One that runs out of steps may have up to 50 meV left. The size correction (after Kumagai and Oba) uses a static permittivity of 11.3 to 17.4 by axis.", "Each charge's spin was chosen at a k-point that splits degenerate levels, and in PBEsol unless another came close there, so a higher one may be the true one. Only its likeliest places were calculated, so a lower one may have been missed. Only the nearest neighbours are listed, so longer bonds may be left out.", "The remaining notes are on the crystal's structure and ground state.", "With spin–orbit coupling a gap in r²SCAN is usually too narrow, so it needn't be nearer the real one than the gap without."], "caution": "Some of these results are doubtful; see the notes after them.", "values": {"host_band_gap_eV": 4.92, "stable_charges": [2, 1, 0, -2], "transition_levels": [{"charges": "+2/+1", "above_valence_band_eV": 0.5, "below_conduction_band_eV": 4.41}, {"charges": "+1/0", "above_valence_band_eV": 1.62, "below_conduction_band_eV": 3.29}, {"charges": "0/-2", "above_valence_band_eV": 2.59, "below_conduction_band_eV": 2.33}]}, "structure": {"cell": {"a": 5.453, "b": 6.813, "c": 9.426, "beta": 123.48}, "sites": [["Bi", "4e", 0.2901, 0.1055, 0.7693], ["Te", "2a", 0, 0, 0], ["O", "4e", 0.1354, 0.0913, 0.2248], ["O", "4e", 0.2648, 0.7799, 0.0977], ["O", "4e", 0.3117, 0.1455, 0.0067]], "relaxed_in": "r²SCAN", "starting_structure": "a calculated one from the Open Quantum Materials Database"}, "ground_state": {"method": "r²SCAN", "program": "our DFT code", "energy_above_hull_meV_per_atom": 27, "magnetic_order": "none"}, "notes_on_the_results": {"notes": ["VASP then ran HSE06 on six of the defect's structures and on the perfect cell, with the atoms held. Those are the states that were stable in r²SCAN or might become so, and the hybrid hasn't tested any other charge. The valence-band top is the perfect cell's highest level, moved by r²SCAN's step from its k-point to the true top, and the gap of 4.9 eV is HSE06's by our DFT code. These values leave out spin–orbit coupling, which narrows the ground state's gap by 0.40 eV.", "As the Fermi level rises through the gap, the defect's charge goes from +2 to +1, then 0, then −2. (+2/+1) lies 0.50 eV above the valence-band top and 4.41 eV below the conduction-band bottom. (+1/0) lies 1.62 eV above the valence-band top and 3.29 eV below the conduction-band bottom. (0/−2) lies 2.59 eV above the valence-band top and 2.33 eV below the conduction-band bottom. It takes more than one electron at once (negative U), and there the charge −1 lies 0.32 eV higher.", "Counting from the valence-band top, the study from r²SCAN's energies, in the same gap, has (+2/+1) at 0.79 eV; (+1/0) at 1.60 eV; (0/−2) at 2.48 eV.", "At a charge of −2, it has 2 Bi at 2.06 Å. At a charge of 0, it has 1 O at 1.42 Å. At a charge of +1, with one unpaired electron and 85% of the atoms' spin on two O, it has 1 O at 1.35 Å. At a charge of +2, it has 1 O at 1.38 Å.", "At a charge of +1, HSE06 leaves a force of 1.9 eV/Å, net of any in the perfect cell, on an atom, so that state might gain up to some tenths of an eV by relaxing.", "In the study in r²SCAN, the last hole at a charge of +2 is bound hardly more deeply, if at all, than one that traps itself in the perfect crystal, which gains 0.76 eV with its self-interaction avoided. So it may belong or pass to the host, and that charge may not be stable. In such a compound of Bi, HSE06's gap may be too wide as well as too narrow, and the levels' depths err with it.", "The remaining notes are on the crystal's structure and ground state.", "The crystal's relaxation moved far from the starting structure.", "The crystal lies 27 meV per atom above another structure of this formula, one from our own calculations in space group P2_1/c too but with its atoms arranged differently.", "Another structure of this formula, one from the Materials Project in space group Cmce, lies 19 meV per atom below the crystal.", "Without spin–orbit coupling, a wide gap in r²SCAN of an oxide of Bi is typically within about 10% of the measured edge of absorption."], "on_the_method": {"known_error": "This sort of defect wasn't checked systematically, but donors' levels deeper than 0.1 eV were 0.3 eV from measured ones on average, and anion vacancies' 0.5 eV."}}, "run_times": {"this_property": ["Our DFT code, r²SCAN single point (18 atoms, 36 k-points): 10 s on 4 vCPUs (AMD EPYC).", "Our DFT code, HSE06 single point with band energies (18 atoms, 24 k-points, bands at 3 k-points): 87 s on 16 vCPUs (AMD EPYC).", "Our DFT code, r²SCAN single point with band energies (18 atoms, 72 k-points, bands at 4 k-points): 21 s on 4 vCPUs (AMD EPYC).", "Our DFT code, r²SCAN DFPT Γ-point phonons, permittivity and Born charges with their ground state (18 atoms, 36 k-points, further k-points of its own for the field's response): 46 s on 16 vCPUs (AMD EPYC).", "pydefect, finite-size charge corrections, 29 runs: 2 to 4 s each on 4 vCPUs (AMD EPYC), summing to 79 s.", "Its runs, timed or not, include those on the perfect crystal, and the semilocal search for the defect's structures."]}}